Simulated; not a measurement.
{"formula": "Sc2Mg2CuAuZn2", "space_group": "P-4m2", "property": "Bader charges", "method": {"name": "r²SCAN, with Bader's analysis of the density", "program": "our DFT code", "known_error": "In our tests on over 100 crystals, our DFT code's and VASP's mean charges of an element differed by 0.01 e in the median, and by about 0.3 e at most, in perchlorates, where our DFT code's match a calculation with all the electrons."}, "notes": ["Sites are numbered by element in the order of the structure's list, and are given only where an element's atoms differ by 0.05 e or more.", "A Bader charge is not an oxidation state: in a salt it's usually smaller, and in an alloy it also counts how the atoms share the space.", "Our own script averages the atoms' charges, and gives any maximum of the density on a bond between two like atoms of a non-metal or metalloid to those atoms.", "Electrons between the atoms, as in an electride, count as an atom's unless the density has a maximum there.", "The values leave out spin–orbit coupling."], "structure": {"cell": {"a": 4.598, "c": 6.543}, "sites": [["Sc", "2g", 0, 0.5, 0.2436], ["Mg", "2g", 0, 0.5, 0.7554], ["Cu", "1a", 0, 0, 0], ["Au", "1c", 0.5, 0.5, 0.5], ["Zn", "1b", 0.5, 0.5, 0], ["Zn", "1d", 0, 0, 0.5]], "relaxed_in": "r²SCAN", "starting_structure": "a calculated one from the Open Quantum Materials Database"}, "values": {"mean_charges_e": {"Sc": 1.49, "Mg": 1.56, "Cu": -1.6, "Au": -2.14, "Zn": -1.18}, "charges_of_unlike_sites_e": {"Zn1": -1.32, "Zn2": -1.04}, "mean_basin_volumes_Å3": {"Sc": 11.6, "Mg": 6.0, "Cu": 24.9, "Au": 31.2, "Zn": 23.5}}, "ground_state": {"method": "r²SCAN", "program": "our DFT code", "energy_above_hull_meV_per_atom": 24, "magnetic_order": "none"}, "run_times": {"this_property": ["Our DFT code, r²SCAN single point with Bader charges (8 atoms, 640 k-points): 42 s on 4 vCPUs (AMD EPYC)."]}}